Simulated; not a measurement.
{"formula": "ScZnGe", "space_group": "Pnma", "property": "orbital make-up of the electronic states", "method": {"name": "r²SCAN, with Löwdin's projections of the states", "program": "our DFT code", "known_error": "In our tests on 61 crystals, our DFT code and VASP agreed within 0.05 eV on a centre and 1 point on a share nine times in ten, but another choice of orbitals often changes a share by 10 to 60% of itself, and typically moves a centre by 0.1 eV, or by 0.3 for an early metal's d and 0.7 for a metal's p."}, "notes": ["Our DFT code projects the states on free atoms' orbitals, made orthogonal by Löwdin's method, and our own script averages over energy, so counts and shares are approximate.", "A shell's centre is the mean energy of the middle 80% of its filled states, over all its element's atoms, and its marks are the means around their 10% and 90% points. Its count includes its share of the bonds, so a formally empty shell has one too.", "In our tests against measurement (in arXiv:1505.05245 and arXiv:2007.11150), r²SCAN put the d states of Zn and Cd 1.6 to 3.2 eV too high.", "Energies are from the Fermi level, and states are counted down to −17 eV. A shell may have gaps between its marks, so its centre is a mean and needn't be a level. Weight in a distant band can pull a mark far out, and the centre too.", "Densities of states are of both spins, and are converged to about 5%, except beside narrow peaks and in dips. Those at the Fermi level are averaged over about 0.1 eV, so beside a steep edge they take in its tail.", "The rest of the states lies in shells that aren't named, such as most elements' outer s, or in no orbital, as between the atoms. Most metals' empty p shells aren't projected on, so their neighbours' counts and shares take in part of that weight.", "The d shell of Sc is wide enough to take in part of the neighbours' states, so its weight in the filled states and at the Fermi level can be too high."], "caution": "The crystal's structure or ground state is in some doubt; see the notes after the results.", "values": {"filled_shells": {"Sc 3d": {"electrons_per_atom": 2.0, "centre_eV": -2.05, "lower_mark_eV": -6.7, "upper_mark_eV": -0.2}, "Zn 3d": {"electrons_per_atom": 9.9, "centre_eV": -8.0, "lower_mark_eV": -8.2, "upper_mark_eV": -7.7}, "Ge 4s": {"electrons_per_atom": 1.5, "centre_eV": -9.42, "lower_mark_eV": -10.9, "upper_mark_eV": -4.8}, "Ge 4p": {"electrons_per_atom": 3.7, "centre_eV": -3.38, "lower_mark_eV": -6.6, "upper_mark_eV": -1.5}}, "states_at_the_fermi_level_per_eV_per_atom": 0.6, "mean_states_per_eV_per_atom_in_ranges_from_the_fermi_level": {"−1.5 to 0 eV": 0.35, "−0.3 to 0 eV": 0.46, "0 to 0.3 eV": 0.58, "0 to 1.5 eV": 0.51}, "shares_at_the_fermi_level_percent": {"Sc 3d": 75, "Ge 4p": 7, "Zn 3d": 1, "Ge 4s": 1, "the rest": 16}, "states_at_the_fermi_level_per_eV_per_atom_of_its_element": {"Sc 3d": 1.36, "Zn 3d": 0.016, "Ge 4s": 0.013, "Ge 4p": 0.12}}, "structure": {"cell": {"a": 6.593, "b": 4.001, "c": 7.866}, "sites": [["Sc", "4c", 0.0166, 0.25, 0.1849], ["Zn", "4c", 0.1645, 0.25, 0.5773], ["Ge", "4c", 0.2702, 0.25, 0.8938]], "relaxed_in": "r²SCAN", "starting_structure": "a calculated one from the Alexandria database"}, "ground_state": {"method": "r²SCAN", "program": "our DFT code", "energy_above_hull_meV_per_atom": 20, "magnetic_order": "none"}, "notes_on_the_results": {"notes": ["Within 1.5 eV of the Fermi level the density of states, per eV and atom and averaged over about 0.1 eV, is highest (0.77) at the upper end of that range. Within 1.5 eV of the Fermi level it is lowest (0.23) at +0.70 eV.", "The remaining notes are on the crystal's structure and ground state.", "The crystal lies 20 meV per atom above another structure of this formula, one built by analogy with a form of YZnGe, in space group P6_3/mmc."]}, "run_times": {"this_property": ["Our DFT code, r²SCAN single point with density of states (12 atoms, 270 k-points, 1,440-point k-mesh for the density of states): 24 s on 16 vCPUs (AMD EPYC)."]}}